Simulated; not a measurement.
{"fragment": "CH2C", "formula": "C2H2", "face": "tetragonal MoSi₂(110)", "about": "Part of a network of reactions for the thermal atomic layer deposition of MoSi2 on itself. The slab was cut from the crystal at rev-vdW-DF2's lattice (a = 3.215, c = 7.867 Å), and is 6.8 Å thick, with its lowest 50% of atoms held and Mo and Si outermost. In rev-vdW-DF2 its surface energy is 8% above that of the lowest face that was tried, (112), at chemical potentials midway between those of the film's equilibria with its two neighbouring solids. In rev-vdW-DF2's tests of this slab with Cl, CO and an adatom, a finer k-mesh than the energies' moved an energy of adsorption by up to 0.005 eV (0.2%), a wider cell (where the site was the same) by 0.007 eV (0.3%), and more held layers by 0.04 eV (2.1%), where the percentages are of those energies' mean size. The film is taken to be this form of the crystal, though it may grow in another, or be amorphous.", "method": "Plane-wave PAW DFT. rev-vdW-DF2 made the structures and vibrations, from starts that learned potentials proposed, and r²SCAN+rVV10, optB88-vdW and RPBE are single points on those structures. optB88-vdW is close kin to rev-vdW-DF2, so their agreement shows little, and RPBE has no dispersion, so it binds large fragments too weakly. A star marks what is adsorbed. Each fragment is alone in its cell on a clean face, where a film that grows is crowded and rough. Energies are electronic, with no zero-point energy unless they say so. The slab is Mo28Si56, with its lowest 42 atoms held, in a cell of 1.25 nm² by 22.5 Å, with a dipole correction. Its k-mesh is 2×2 shifted for structures and 3×3 for energies, which are extrapolated from a Gaussian smearing of 0.2 eV. Each energy had a search for lower electronic states. rev-vdW-DF2's also tested for a magnet, and the other methods have spin only where it found one. Free molecules and solids were relaxed in rev-vdW-DF2 too, in cells and meshes of their own, and each method has one cutoff for them and the slab. Atoms count as bonded within 1.22 times the sum of their covalent radii plus 0.1 Å, and hollows of different stacking aren't told apart. Wavenumbers are with the slab held still, so by the reduced mass the stretch of a bond to one of its atoms is too low, by up to about half where that atom is much the lighter.", "search": "The learned potential PET-MAD relaxed 40 starts, which were made by docking it at random sites. It then tried 16 changes to the lowest. Another learned potential relaxed 96 more starts. DFT relaxed 2 of the proposed structures.", "known_errors": ["Against 9 binding energies of H, O and small molecules on Ru, Rh and Ir, derived from measurements, the mean absolute error was 0.33 eV (29% of the mean size) in rev-vdW-DF2, 0.49 (43%) in r²SCAN+rVV10, 0.33 (29%) in optB88-vdW and 0.29 (25%) in RPBE. In rev-vdW-DF2, all of them were too strong. RPBE's error is mostly that of NH₃ and two alkanes, which it binds too weakly or not at all. In rev-vdW-DF2, 7 differences between them of over 0.2 eV (0.61 on average) were 25% off, and 100% had the right sign. So rev-vdW-DF2 missed our pass mark (0.2 eV and 25%, with differences under 50% off and 85% right in sign). Trends between faces are barely tested. No measured case had a halogen, a precursor or a large ligand, or was on Mo or a compound.", "A random 75 early fragments were searched again, about three times as hard and from another seed. In rev-vdW-DF2 that found a state over 0.1 eV lower (3% of a mean formation energy) in 6 of them, by at most 0.8 eV. The larger ones among them had had about 50 to 65 starts on PET-MAD, where later ones have 112."], "formation_energy_eV": {"reaction": "2 CH4(g) → CH2C* + 3 H2(g)", "rev-vdW-DF2": 1.5, "r²SCAN+rVV10": 1.71, "optB88-vdW": 1.5, "RPBE": 2.2, "range": "0.70 eV, 41% of their mean size (0.21 eV without RPBE)", "signs": "agree"}, "in_rev-vdW-DF2": {"bonded": "C to 1 Mo and 2 Si; C to 1 Mo", "bonds_to_the_slab_Å": {"C1–Si(s)": [1.88, 1.88], "C1–Mo(s)": [2.29], "C2–Mo(s)": [2.4]}, "own_bonds_Å": {"C1–C2": 1.41, "C2–H3": 1.09, "C2–H4": 1.09}, "bader_charge_e": -1.67, "bader_charges_e": {"C1": -1.54, "C2": -0.18, "H3": 0.03, "H4": 0.03}, "work_function_eV": {"clean": 4.45, "with_it": 4.43}, "d_band_centre_of_the_bonded_atoms_when_clean_eV": -0.11, "largest_move_of_a_slab_atom_Å": 0.13, "wavenumbers_cm-1": "189 232 403 524 535 654 830 1019 1248 1429 2993 3068", "poses_and_their_eV_above_it_on_the_structures_mesh": [["C to 1 Mo and 2 Si; C to 1 Mo", 0.0], ["C to 2 Mo and 2 Si; C to 1 Mo", 0.09]], "structure_Å": "C1 0.00 0.00 1.19; C2 0.20 1.00 2.17; H3 -0.66 1.43 2.70; H4 1.15 1.07 2.70; Si(s) 1.27 -0.70 0.00; Si(s) -1.44 -0.18 0.00; Mo(s) 0.37 1.89 -0.05"}, "run_times": ["a search for a fragment's poses with the learned potential PET-MAD (88 atoms): 157 s on 16 vCPUs (Intel Xeon).", "relaxations with a learned potential, and not DFT (88 atoms): 10 s on one shared H100.", "rev-vdW-DF2 relaxation of a slab, 3 runs (84 to 88 atoms): 23 to 107 s each on 16 vCPUs (AMD EPYC).", "rev-vdW-DF2 single point on a slab, with a search for lower electronic states, 4 runs (84 to 88 atoms): 35 to 551 s each on 16 vCPUs (AMD EPYC, Intel Xeon).", "r²SCAN+rVV10 single point on a slab, with a search for lower electronic states, 2 runs (84 to 88 atoms): 139 to 251 s each on 16 vCPUs (AMD EPYC, Intel Xeon).", "optB88-vdW single point on a slab, with a search for lower electronic states, 2 runs (84 to 88 atoms): 28 to 63 s each on 16 vCPUs (AMD EPYC, Intel Xeon).", "RPBE single point on a slab, with a search for lower electronic states, 2 runs (84 to 88 atoms): 46 to 101 s each on 16 vCPUs (AMD EPYC, Intel Xeon).", "rev-vdW-DF2 force constants of an adsorbate by finite differences in the DFT code (88 atoms): 310 s on 16 vCPUs (AMD EPYC)."]}